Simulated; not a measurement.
{"formula": "BaPd6Si4", "space_group": "P-6m2", "property": "electric field gradients and quadrupole couplings", "method": {"name": "r²SCAN", "program": "our DFT code", "known_error": "In our tests on 74 crystals, 83 quadrupole couplings of various elements lay typically 10% from the measured ones, and within 25% four times in five, though small ones can be far off."}, "notes": ["The gradients are for atoms at rest. Vzz is the tensor's principal value of largest size. A coupling is the size of eQVzz/h, for the isotope's tabulated quadrupole moment Q (Stone, IAEA, INDC(NDS)-0833, 2021). A site's number counts its element's sites in the structure's order."], "caution": "Some of these results are doubtful; see the notes after them.", "values": {"sites": {"Ba": {"Vzz_1e21_V_per_m2": -0.89, "asymmetry": 0.0, "Vzz_axis": "along c", "isotope": "137Ba", "quadrupole_coupling_size_MHz": 5.07, "highest_NQR_line_MHz": 2.54}, "Pd1": {"Vzz_1e21_V_per_m2": 1.66, "asymmetry": 0.03, "isotope": "105Pd", "quadrupole_coupling_size_MHz": 26.5, "highest_NQR_line_MHz": 7.96}, "Pd2": {"Vzz_1e21_V_per_m2": 2.88, "asymmetry": 0.58, "isotope": "105Pd", "quadrupole_coupling_size_MHz": 46.0, "highest_NQR_line_MHz": 13.0}, "Si1": {"Vzz_1e21_V_per_m2": 0.45, "asymmetry": 0.0}, "Si2": {"Vzz_1e21_V_per_m2": 0.97, "asymmetry": 0.44}}}, "structure": {"cell": {"a": 7.107, "c": 4.081}, "sites": [["Ba", "1a", 0, 0, 0], ["Pd", "3j", 0.5327, 0.4673, 0], ["Pd", "3k", 0.2031, 0.7969, 0.5], ["Si", "1c", "1/3", "2/3", 0], ["Si", "3k", 0.792, 0.208, 0.5]], "relaxed_in": "r²SCAN", "starting_structure": "a calculated one from the Alexandria database"}, "ground_state": {"method": "r²SCAN", "program": "our DFT code", "energy_above_hull_meV_per_atom": 69, "magnetic_order": "none"}, "notes_on_the_results": {"notes": ["At Ba, a coarser mesh of k-points changes the gradient by 9%.", "The gradient at Pd1 and Pd2 is what is left of large parts that cancel. In our repeats of gradients over 0.3 × 10²¹ V/m² that passed our other checks, our DFT code's and VASP's sizes differed by over a quarter at 3 of 36 sites of Pd and 12 of 55 of Pt.", "At Pd1, Pd2, Si1 and Si2, a coarser mesh of k-points may change the gradient by up to a quarter, or by 0.04 × 10²¹ V/m² where it is small."]}, "run_times": {"this_property": ["Our DFT code, r²SCAN single point with electric field gradients, 2 runs (11 atoms): 31 s (588 k-points) and 51 s (1,296 k-points) on 4 vCPUs (Intel Xeon)."]}}